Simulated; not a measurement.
{"formula": "Zr6SnTe", "space_group": "Pm-3", "property": "relaxed structure and formation energy", "method": {"name": "r²SCAN", "program": "dft", "known_error": "On alloys and other crystals with few anions or none in our tests, it missed measured formation enthalpies by 0.05 eV per atom and volumes by 1.5% on average. Its competing phases and elements may have used any of our builds. Put on one zero, their energies agreed within 0.13 meV per atom in nine of ten, but about one magnetic run in fifty ended in another state."}, "notes": ["A learned potential took the relaxation's first steps, and DFT finished it. No distortion of lower symmetry was looked for, except any that an order of spins or orbitals brings, so the crystal may be unstable against one.", "The values with spin–orbit coupling rest on a further run, with no atom moved. All the others leave it out.", "The hull is built from a list of measured and predicted phases of these elements, in the same method. Most of those were relaxed by a learned potential and then loosely by DFT, which in a few left the potential's cell as it was.", "In our tests the cohesive energies of 22 transition metals missed by 0.4 eV per atom on average, and a compound carries its elements' errors in proportion.", "The states at the Fermi level are averaged over about 0.1 eV.", "Our list of phases has no other structure of this formula, so none was compared."], "values": {"formation_energy_eV_per_atom": -0.408, "energy_above_hull_meV_per_atom": 92, "cohesive_energy_eV_per_atom": 5.37, "band_gap_eV": 0.0, "states_at_fermi_level_per_eV_per_atom": 1.13, "unenhanced_sommerfeld_coefficient_mJ_per_K2_per_mol_of_atoms": 2.65, "density_g_per_cm3": 7.44, "volume_Å3_per_atom": 22.15, "magnetic_order": "none", "formation_energy_with_spin_orbit_eV_per_atom": -0.405, "band_gap_with_spin_orbit_eV": 0.0, "states_at_fermi_level_with_spin_orbit_per_eV_per_atom": 1.13, "dimensions_of_bonding": 3, "is_polar": false, "nearest_neighbours_Å": {"Zr–Zr": 2.77, "Zr–Sn": 3.13, "Zr–Te": 3.15}, "neighbours": {"Zr": "10 Zr (1 at 2.77, 1 at 2.84 and 8 at 3.44 Å), 2 Sn at 3.13 Å and 2 Te at 3.15 Å", "Sn": "12 Zr at 3.13 Å [icosahedron]", "Te": "12 Zr at 3.15 Å [TeZr₁₂ icosahedron]"}, "lowest_mixture_of_other_formulas": [{"formula": "Zr3Te", "space_group": "I-4", "share_of_atoms": 0.5, "formation_energy_eV_per_atom": -0.577, "structure_is_from": "the Materials Project"}, {"formula": "Zr5Sn3", "space_group": "P6_3/mcm", "share_of_atoms": 0.333, "formation_energy_eV_per_atom": -0.633, "structure_is_from": "the Materials Project"}, {"formula": "Zr", "share_of_atoms": 0.167}], "energy_above_that_mixture_meV_per_atom": 92}, "structure": {"cell": {"a": 5.616}, "sites": [["Zr", "6f", 0.2468, 0, 0.5], ["Sn", "1a", 0, 0, 0], ["Te", "1b", 0.5, 0.5, 0.5]], "relaxed_in": "r²SCAN", "before_relaxation": {"source": "a calculated one from the Alexandria database", "space_group": "Pm-3", "cell": {"a": 5.628}, "sites": [["Zr", "6f", 0.2473, 0, 0.5], ["Sn", "1a", 0, 0, 0], ["Te", "1b", 0.5, 0.5, 0.5]]}}, "notes_on_the_results": {"notes": ["The formation energy is relative to ω-Zr (lower in r²SCAN than its usual form), grey Sn and trigonal Te.", "No lower state came from starting with parallel or opposed spins. The relaxation ended with a net 0.22 μB in its cell of 8 atoms, which counts as only a trace, so the final run had no spin."]}, "run_times": {"relaxation_and_ground_state": ["The learned potential PET-MAD, first guess at the structure, which DFT may not use (8 atoms): 22 s on 4 vCPUs (Intel Xeon).", "r²SCAN single point, 11 runs (8 atoms): from 5 s (54 k-points, spin-polarised) to 34 s (250 k-points, spin-polarised, light settings) on 4 vCPUs (AMD EPYC), summing to 3.1 min.", "r²SCAN single point, 6 runs (16 atoms, spin-polarised, light settings): from 8 s to 25 s (both of those: 5×5×5 k-mesh) on 16 vCPUs, summing to 89 s.", "r²SCAN relaxation, 2 runs (8 atoms, 250 k-points, spin-polarised, 4 steps): 7 to 10 s each on 16 vCPUs.", "r²SCAN single point with band energies (8 atoms, 250 k-points, bands at 98 k-points): 17 s on 4 vCPUs (AMD EPYC).", "r²SCAN single point with density of states (8 atoms, 5×5×5 k-mesh, 10×10×10 k-mesh for the density of states): 15 s on 4 vCPUs (AMD EPYC).", "r²SCAN+SOC single point with density of states (8 atoms, 5×5×5 k-mesh, 10×10×10 k-mesh for the density of states): 12 s on 16 vCPUs (AMD EPYC).", "Together these used 48 vCPU-minutes."]}}